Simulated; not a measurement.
{"material": "amorphous Ge₂₆Se₃₈Te₃₆", "nominal_atomic_percent": {"Ge": 26.0, "Se": 38.0, "Te": 36.0}, "how_its_cells_were_made": "A learned potential (a NEP) cooled 6 melts of about 100 atoms (starting temperature 1200 K) at 0.7 K/ps, under 0.3 GPa, and another, PET-MAD, annealed them. VASP, in r²SCAN+rVV10 without spin, then relaxed each glass's atoms and volume at 0 K. The melts were cooled under a load, which was chosen to bring six trial glasses near their measured densities. So fast a quench leaves more disorder than a real glass has, and the composition may really crystallise or unmix.", "cell": "Number 2 of 6. One cell's values scatter about the glass's.", "atoms_in_the_cell": {"Ge": 26, "Se": 38, "Te": 36}, "structure": {"method": "A learned potential's quench, last relaxed in r²SCAN+rVV10 by our DFT code.", "cubic_cell_side_angstrom": 14.799, "positions_angstrom": {"Ge": [[10.95, 6.37, 5.6], [3.71, 4.6, 14.23], [8.7, 11.09, 12.39], [0.19, 0.15, 10.87], [4.7, 0.34, 9.73], [9.03, 2.59, 13.02], [7.99, 8.86, 0.31], [10.22, 10.77, 7.03], [8.94, 10.35, 3.56], [12.19, 13.86, 14.46], [7.29, 5.93, 13.83], [13.63, 9.09, 12.77], [0.2, 12.28, 2.12], [7.43, 1.48, 3.7], [7.55, 13.87, 11.62], [1.17, 10.63, 7.09], [1.65, 2.78, 5.44], [0.97, 10.95, 0.17], [11.9, 8.43, 4.53], [7.84, 13.11, 5.61], [13.62, 5.23, 3.95], [2.75, 2.32, 12.19], [0.47, 12.1, 12.84], [10.38, 1.25, 1.33], [1.52, 13.25, 9.67], [3.14, 8.17, 7.42]], "Se": [[14.34, 9.06, 0.24], [9.39, 12.93, 7.44], [10.09, 5.43, 3.59], [9.77, 13.01, 11.46], [13.82, 7.54, 3.42], [5.96, 4.22, 0.08], [3.67, 4.5, 11.84], [5.99, 11.71, 6.06], [6.56, 13.67, 9.48], [13.12, 11.34, 12.09], [10.79, 9.25, 2.56], [6.96, 9.68, 2.37], [11.91, 4.36, 2.56], [0.3, 1.03, 6.38], [3.38, 10.52, 7.88], [14.67, 12.32, 8.13], [2.3, 4.31, 7.17], [8.68, 9.44, 5.76], [9.75, 14.09, 0.31], [3.9, 0.24, 11.98], [11.16, 1.8, 12.22], [0.33, 14.45, 13.2], [0.91, 2.39, 10.64], [6.88, 0.48, 5.81], [12.76, 1.4, 0.82], [7.09, 1.21, 12.61], [12.68, 12.68, 1.9], [6.45, 0.68, 1.7], [8.86, 6.69, 0.65], [3.16, 6.85, 9.41], [2.25, 11.65, 11.27], [6.57, 12.03, 12.84], [3.11, 14.25, 8.21], [9.17, 12.75, 3.62], [2.46, 2.55, 14.55], [9.19, 3.16, 0.53], [9.74, 10.36, 14.41], [11.69, 7.68, 12.92]], "Te": [[3.63, 1.7, 4.23], [12.38, 5.69, 11.44], [0.59, 8.1, 6.95], [3.41, 10.58, 3.73], [6.43, 12.89, 1.86], [2.63, 6.75, 0.41], [12.97, 4.99, 6.45], [0.3, 5.72, 11.93], [5.18, 7.53, 5.98], [4.0, 13.0, 4.9], [3.97, 13.14, 0.45], [4.8, 3.76, 7.01], [12.44, 1.97, 8.16], [6.96, 4.05, 3.86], [8.67, 9.08, 10.68], [8.88, 6.23, 7.12], [4.23, 4.48, 3.4], [0.78, 3.78, 3.19], [8.56, 4.88, 11.79], [12.6, 3.28, 13.67], [10.03, 1.35, 3.89], [12.67, 14.53, 9.74], [6.39, 8.68, 8.21], [14.02, 0.05, 4.29], [10.95, 9.58, 9.21], [5.66, 6.63, 9.93], [1.61, 14.36, 2.72], [6.25, 8.28, 13.21], [4.67, 7.23, 2.16], [12.52, 10.66, 5.79], [8.69, 3.49, 6.95], [3.51, 10.44, 14.65], [5.49, 2.8, 9.45], [0.73, 10.59, 4.19], [9.98, 2.78, 9.29], [0.69, 8.32, 11.17]]}}, "density": {"method": "The volume that VASP's r²SCAN+rVV10 gave after the learned potential's quench.", "known_error": "It was about 4% under the measured density in 32 chalcogenide glasses and films.", "g_per_cm3": 4.86}, "thermal_conductivity": {"method": "Calculated by the harmonic theory of Allen and Feldman, in r²SCAN+rVV10 without spin, by our plane-wave PAW DFT code. That relaxed the cell's atoms again at its volume, to 0.003 eV/Å, and found its force constants by perturbation theory, at 300 eV and Γ. They were interpolated to 4×4×4 wavevectors. The long-ranged forces of the Born charges are left out in this cell, where the filled and empty levels at that k-point, which may be a defect's, lie within 0.5 eV, and the levels there are smeared by 0.05 eV. A mode's diffusivity sums its couplings to the others by the heat flux, and we gave that sum's delta function a Gaussian's standard deviation of 0.33 meV, which is four spacings of the lower half of the modes. The modes have Bose–Einstein statistics, and the structure is frozen at every temperature. Anharmonicity, the long free paths of sound waves, any electrons' heat and a film's interfaces are left out.", "known_error": "It usually reads low, and it failed its check on changes. For about 35 chalcogenide glasses and films at room temperature, it gave a median of about 0.75 of the measured value, and 0.6 to 1.15 for eight in ten. Most bulk selenides read about 0.7, as did Ge₂Sb₂Te₅, the best-measured film, while one laboratory's films and two Te-rich glasses mostly read high. It followed the changes among bulk Ge–Ga–Se glasses, but among like tellurides it did worse than assuming none. Other temperatures are unchecked, and many such glasses soften or crystallise below 600 K.", "at_300_k_w_per_m_k": 0.131, "along_x_y_and_z_at_300_k_w_per_m_k": [0.122, 0.15, 0.12], "by_temperature_w_per_m_k": {"100 K": 0.122, "150 K": 0.127, "200 K": 0.129, "250 K": 0.13, "300 K": 0.131, "400 K": 0.132, "500 K": 0.132, "600 K": 0.132}}, "run_times": ["r²SCAN+rVV10 relaxation, perturbation theory and Allen–Feldman sums in our DFT code (100 atoms): 1,085 s on 16 vCPUs (AMD EPYC)."]}